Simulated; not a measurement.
{"formula": "Ba2WN3", "space_group": "P-1", "property": "large polarons", "method": {"name": "r²SCAN, by Fröhlich's model and Feynman's solution of it, from the band masses, the Born charges and the vibrations at Γ", "program": "dft", "known_error": "In our tests on six simple semiconductors and halides, the electrons' coupling lay within 20% of the value that follows from measurements in five (listed by Devreese, arXiv:cond-mat/0004497) and was half of it in CuCl (whose measured phonon we took from memory), and holes, edges of d or f bands and compounds of Pb, Bi or Po weren't tested."}, "notes": ["Spin–orbit coupling is left out. Where an edge is made of the levels of W, other than s levels, it can change that carrier's mass severalfold, and the other values change with the mass.", "Masses are in electron masses, at the polar phonons' energy from each band edge, and α is the Fröhlich coupling. The model leaves out short-range forces, which can trap a carrier whatever its α.", "Here k is in the reciprocal vectors of the cell that is given."], "caution": "Some of these results are doubtful; see the notes after them.", "values": {"electron_frohlich_coupling": 1.82, "electron_polaron_binding_meV": 57, "electron_polaron_mass_m_e": 0.97, "hole_frohlich_coupling": null, "hole_polaron_binding_meV": null, "hole_polaron_mass_m_e": null, "mean_longitudinal_polar_phonon_meV": 30}, "structure": {"cell": {"a": 6.198, "b": 6.434, "c": 7.248, "alpha": 72.55, "beta": 68, "gamma": 63.55}, "sites": [["Ba", "2i", 0.0787, 0.192, 0.1799], ["Ba", "2i", 0.3423, 0.57, 0.292], ["W", "2i", 0.3552, 0.0601, 0.6888], ["N", "2i", 0.1132, 0.3509, 0.75], ["N", "2i", 0.3178, 0.915, 0.496], ["N", "2i", 0.4099, 0.8373, 0.9103]], "relaxed_in": "r²SCAN", "starting_structure": "a guess, made by putting other elements into a known structure and scaling its cell"}, "ground_state": {"method": "r²SCAN", "program": "dft", "energy_above_hull_meV_per_atom": 1, "magnetic_order": "none"}, "notes_on_the_results": {"notes": ["ε∞ is 6.51 and ε₀ is 17.8, and 1/ε∞ − 1/ε₀, as a mean over directions, is 0.0978. The longitudinal polar modes that screen most lie between 19 and 101 meV. One mean stands for them only roughly.", "Electrons, at a point near k = (0.02, −0.33, 0.19): the conductivity mass is 0.69, and α uses ⟨√m⟩² = 0.69. Summed over the polar modes, α is 1.82, and with a mean phonon of 30 meV the length √(ħ/2mω) is 13.5 Å. The polaron is bound by 56.7 meV, and its mass is 0.97.", "Holes, at a point near k = (0.11, 0.15, −0.13): the conductivity mass is 4.2, and α uses ⟨√m⟩² = 4.6. Summed over the polar modes, α is 4.66, and with a mean phonon of 31 meV the length √(ħ/2mω) is 5.2 Å. The polaron is bound by 153 meV, and its mass is 17. By direction and band, the masses run from about 2.9 to 8.9 or more, so one mass stands for them only roughly. So heavy a carrier, with so short a length, may really be a small polaron, which this model doesn't describe. None of these numbers for the holes counts as a value, since in r²SCAN another valley at a point near k = (0.26, −0.05, 0.35), or a flat stretch of the band, lies within 0.05 eV of their edge, and the model leaves that out.", "With so narrow a calculated gap, ε∞ and a light band's mass can be far off, and the polarons' values with them.", "The remaining notes are on the crystal's structure and ground state.", "At its size, the gap in r²SCAN is typically 20 to 40% too narrow, by our tests, and can be under half the real one."]}, "run_times": {"this_property": ["r²SCAN DFPT Γ-point phonons, permittivity and Born charges with their ground state (12 atoms, 100 k-points, further k-points of its own for the field's response): 93 s on 16 vCPUs (Intel Xeon).", "r²SCAN single point with band energies, 4 runs (12 atoms, 100 k-points): from 9 s (bands at 30 k-points) to 31 s (bands at 393 k-points) on 16 vCPUs (Intel Xeon), summing to 76 s.", "r²SCAN single point with band energies, 2 runs (12 atoms, 100 k-points, bands at 1 k-point): 14 s each on 4 vCPUs (Intel Xeon).", "Together these used 47 vCPU-minutes."]}}